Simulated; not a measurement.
{"formula": "K8Cr4UO18(NO3)2", "space_group": "P-1", "property": "electric field gradients and quadrupole couplings", "method": {"name": "r²SCAN", "program": "dft", "known_error": "In our tests on 74 crystals, 83 quadrupole couplings of various elements lay typically 10% from the measured ones, and within 25% four times in five, though small ones can be far off."}, "notes": ["The gradients are for atoms at rest. Vzz is the tensor's principal value of largest size. A coupling is the size of eQVzz/h, for the isotope's tabulated quadrupole moment Q (Stone, IAEA, INDC(NDS)-0833, 2021). A site's number counts its element's sites in the structure's order. The gradients are calculated with harder PAW data than usual, which can change the gradients at elements other than U by about a tenth.", "Spin–orbit coupling is left out, which can move the gradients at and beside U. In our tests it moved some heavy elements' by next to nothing, and Bi's in Bi₂Se₃ by over half.", "The remaining notes are on the crystal's structure and ground state.", "Where empty 5f levels set the gap, that in r²SCAN can be far narrower than a hybrid functional's, and we haven't tested it against measurement.", "With spin–orbit coupling a gap in r²SCAN is usually too narrow, so it needn't be nearer the real one than the gap without."], "caution": "Some of these results are doubtful; see the notes after them.", "values": {"sites": {"K1": {"Vzz_1e21_V_per_m2": -1.86, "asymmetry": 0.45, "isotope": "39K", "quadrupole_coupling_size_MHz": 2.72, "highest_NQR_line_MHz": 1.41}, "K2": {"Vzz_1e21_V_per_m2": 1.0, "asymmetry": 0.82, "isotope": "39K", "quadrupole_coupling_size_MHz": 1.45, "highest_NQR_line_MHz": 0.802}, "K3": {"Vzz_1e21_V_per_m2": -0.99, "asymmetry": 0.68, "isotope": "39K", "quadrupole_coupling_size_MHz": 1.44, "highest_NQR_line_MHz": 0.771}, "K4": {"Vzz_1e21_V_per_m2": -1.97, "asymmetry": 0.49, "isotope": "39K", "quadrupole_coupling_size_MHz": 2.87, "highest_NQR_line_MHz": 1.49}, "Cr1": {"Vzz_1e21_V_per_m2": 1.52, "asymmetry": 0.79, "isotope": "53Cr", "quadrupole_coupling_size_MHz": 5.51, "highest_NQR_line_MHz": 3.03}, "Cr2": {"Vzz_1e21_V_per_m2": 1.55, "asymmetry": 0.17, "isotope": "53Cr", "quadrupole_coupling_size_MHz": 5.61, "highest_NQR_line_MHz": 2.82}, "U": {"Vzz_1e21_V_per_m2": 86.2, "asymmetry": 0.11, "Vzz_axis": "towards a neighbouring O"}, "N": {"Vzz_1e21_V_per_m2": -0.153, "asymmetry": 0.34, "isotope": "14N", "quadrupole_coupling_size_MHz": 0.076, "highest_NQR_line_MHz": 0.063}, "O1": {"Vzz_1e21_V_per_m2": -3.39, "asymmetry": 0.9, "isotope": "17O", "quadrupole_coupling_size_MHz": 2.1, "highest_NQR_line_MHz": 0.563}, "O2": {"Vzz_1e21_V_per_m2": 4.61, "asymmetry": 0.19, "isotope": "17O", "quadrupole_coupling_size_MHz": 2.85, "highest_NQR_line_MHz": 0.85}, "O3": {"Vzz_1e21_V_per_m2": 4.74, "asymmetry": 0.32, "isotope": "17O", "quadrupole_coupling_size_MHz": 2.94, "highest_NQR_line_MHz": 0.864}, "O4": {"Vzz_1e21_V_per_m2": -3.41, "asymmetry": 0.88, "isotope": "17O", "quadrupole_coupling_size_MHz": 2.11, "highest_NQR_line_MHz": 0.569}, "O5": {"Vzz_1e21_V_per_m2": -3.05, "asymmetry": 0.84, "isotope": "17O", "quadrupole_coupling_size_MHz": 1.89, "highest_NQR_line_MHz": 0.512}, "O6": {"Vzz_1e21_V_per_m2": -3.2, "asymmetry": 0.83, "isotope": "17O", "quadrupole_coupling_size_MHz": 1.98, "highest_NQR_line_MHz": 0.538}, "O7": {"Vzz_1e21_V_per_m2": 0.9, "asymmetry": 0.22, "isotope": "17O", "quadrupole_coupling_size_MHz": 0.56, "highest_NQR_line_MHz": 0.166}, "O8": {"Vzz_1e21_V_per_m2": -3.54, "asymmetry": 0.69, "isotope": "17O", "quadrupole_coupling_size_MHz": 2.19, "highest_NQR_line_MHz": 0.61}, "O9": {"Vzz_1e21_V_per_m2": -3.3, "asymmetry": 0.71, "isotope": "17O", "quadrupole_coupling_size_MHz": 2.04, "highest_NQR_line_MHz": 0.567}, "O10": {"Vzz_1e21_V_per_m2": 21.2, "asymmetry": 0.88, "isotope": "17O", "quadrupole_coupling_size_MHz": 13.1, "highest_NQR_line_MHz": 3.54}, "O11": {"Vzz_1e21_V_per_m2": 21.4, "asymmetry": 0.87, "isotope": "17O", "quadrupole_coupling_size_MHz": 13.2, "highest_NQR_line_MHz": 3.57}, "O12": {"Vzz_1e21_V_per_m2": 21.5, "asymmetry": 0.85, "isotope": "17O", "quadrupole_coupling_size_MHz": 13.3, "highest_NQR_line_MHz": 3.61}}}, "structure": {"cell": {"a": 6.993, "b": 9.712, "c": 9.688, "alpha": 105.84, "beta": 98.32, "gamma": 93.11}, "sites": [["K", "2i", -0.0067, 0.2632, 0.7529], ["K", "2i", 0.2581, 0.5098, 0.5433], ["K", "2i", 0.383, 0.0933, 0.3522], ["K", "2i", 0.3877, 0.6874, 0.9441], ["Cr", "2i", 0.1227, 0.8737, 0.6347], ["Cr", "2i", 0.1477, 0.3898, 0.1618], ["U", "1a", 0, 0, 0], ["N", "2i", 0.4974, 0.7023, 0.2916], ["O", "2i", 0.0095, 0.4705, 0.2739], ["O", "2i", 0.0175, 0.2411, 0.0398], ["O", "2i", 0.0129, 0.9844, 0.7637], ["O", "2i", 0.0406, 0.2468, 0.4759], ["O", "2i", 0.2185, 0.4958, 0.0728], ["O", "2i", 0.2287, 0.9661, 0.5465], ["O", "2i", 0.2608, 0.0059, 0.0456], ["O", "2i", 0.2841, 0.7942, 0.7138], ["O", "2i", 0.3352, 0.3445, 0.2533], ["O", "2i", 0.3801, 0.3653, 0.7745], ["O", "2i", 0.4112, 0.7933, 0.2433], ["O", "2i", 0.46, 0.6783, 0.4064]], "relaxed_in": "r²SCAN", "starting_structure": "a measured one from the Crystallography Open Database"}, "ground_state": {"method": "r²SCAN", "program": "dft", "energy_above_hull_meV_per_atom": 0, "magnetic_order": "none"}, "notes_on_the_results": {"notes": ["Where the asymmetry is near 1, Vzz's sign and axis say little.", "The remaining notes are on the crystal's structure and ground state.", "The ground state's band edges weren't searched for again with spin–orbit coupling, so its gap with that may be too wide."]}, "run_times": {"this_property": ["r²SCAN single point with electric field gradients (39 atoms, 72 k-points, 800 eV cutoff): 2.6 min on 16 vCPUs (AMD EPYC)."]}}